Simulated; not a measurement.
{"formula": "Nd2Ru2O7", "space_group": "Fd-3m", "property": "a calculation that gave no result", "of": {"calculation": "the electrons' response", "settings": {"functional": "hse06"}}, "method": {"name": "the electrons' response in HSE06, for the crystal as relaxed in r²SCAN", "program": "our DFT code"}, "notes": ["The remaining notes are on the crystal's structure and ground state.", "Nd is calculated as trivalent, with its 4f electrons held in the core, so their moment and levels are left out. Its PAW file is pslibrary's, regenerated with an added f projector that was set by agreement with VASP.", "r²SCAN can choose the wrong magnetic order, or give one to a crystal that really has none."], "caution": "The crystal's structure or ground state is in some doubt; see the notes after the results.", "structure": {"origin_choice": 2, "cell": {"a": 10.381}, "sites": [["Nd", "16c", 0, 0, 0], ["Ru", "16d", 0.5, 0.5, 0.5], ["O", "8a", 0.125, 0.125, 0.125], ["O", "48f", 0.4193, 0.125, 0.125]], "relaxed_in": "r²SCAN", "starting_structure": "a calculated one from the Materials Project"}, "ground_state": {"method": "r²SCAN", "program": "our DFT code", "energy_above_hull_meV_per_atom": 3, "magnetic_order_without_4f_moments": "antiferromagnetic", "kind_of_order_is_decided_in_this_method": false}, "notes_on_the_results": {"notes": ["It was stopped before it finished.", "The remaining notes are on the crystal's structure and ground state.", "The magnetic order is undecided, since the states that were compared may fill their orbitals differently.", "In its magnetic order, a distortion shifts atoms by up to 0.02 Å, which is averaged out in the structure that is given.", "Without a U, the gap in r²SCAN of a compound with moments on an open d shell can be several times too narrow.", "The ground state leaves out spin–orbit coupling, which is strong on Ru, and can change or remove the moments, and with them the order and any gap."]}, "run_times": {"this_calculation": ["Our DFT code, HSE06 single point (44 atoms, 3×3×3 k-mesh, spin-polarised): 30 min on 16 vCPUs (AMD EPYC).", "Our DFT code, HSE06 DFPT permittivity and Born charges with their ground state, unfinished (44 atoms, 3×3×3 k-mesh, spin-polarised): 10 h on 32 vCPUs (AMD EPYC).", "Together these used 328 vCPU-hours."]}}